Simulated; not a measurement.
{"formula": "LaCuAuIn", "space_group": "F-43m", "property": "plasma frequency and Fermi velocity", "method": {"name": "r²SCAN", "program": "The DFT code and BoltzTraP2 26.3.1", "known_error": "In our tests on 28 metals, its plasma frequencies missed the measured ones by 13% in the median and were mostly too high, most of all in the magnets Fe and FeSn, at 1.7 and 2.6 times the measured."}, "notes": ["BoltzTraP2 interpolated the bands from 511 irreducible k-points. The sums over the Fermi surface are at 300 K, without spin–orbit coupling. The plasma frequency is Drude's, unscreened. All electrons are taken to have one mean free path λ, which isn't calculated. Correlations that make electrons heavier are left out."], "values": {"plasma_frequency_eV": 4.55, "rms_fermi_velocity_1e5_m_per_s": 6.77, "resistivity_times_mean_free_path_1e-16_ohm_m2": 16.7}, "structure": {"cell": {"a": 7.044}, "sites": [["La", "4a", 0, 0, 0], ["Cu", "4c", 0.25, 0.25, 0.25], ["Au", "4d", 0.75, 0.75, 0.75], ["In", "4b", 0.5, 0.5, 0.5]], "relaxed_in": "r²SCAN", "starting_structure": "a calculated one from the Open Quantum Materials Database"}, "ground_state": {"method": "r²SCAN", "program": "dft", "energy_above_hull_meV_per_atom": 140, "magnetic_order": "none"}, "notes_on_the_results": {"notes": ["On their own k-mesh, these sums have 0.38 states per eV and atom at the Fermi level."]}, "run_times": {"this_property": ["r²SCAN single point with band energies, 7 runs (4 atoms, 8×8×8 k-mesh): from 9 s (bands at 45 k-points) to 26 s (bands at 320 k-points) on 4 vCPUs (AMD EPYC), summing to 2.0 min.", "BoltzTraP2, band interpolation and Boltzmann transport, 4 runs (4 atoms, 4 bands): from 10 s (220 irreducible k-points) to 15 s (511 irreducible k-points) on 4 vCPUs (Intel Xeon), summing to 51 s.", "Together these used 11 vCPU-minutes."]}}